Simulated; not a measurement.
{"formula": "K9Eu3Si12O32F2", "space_group": "P-1", "property": "orbital make-up of the electronic states", "method": {"name": "r²SCAN, with Löwdin's projections of the states", "program": "our DFT code", "known_error": "In our tests on 61 crystals, our DFT code and VASP agreed within 0.05 eV on a centre and 1 point on a share nine times in ten, but another choice of orbitals often changes a share by 10 to 60% of itself, and typically moves a centre by 0.1 eV, or by 0.3 for an early metal's d and 0.7 for a metal's p."}, "notes": ["Our DFT code projects the states on free atoms' orbitals, made orthogonal by Löwdin's method, and our own script averages over energy, so counts and shares are approximate.", "A shell's centre is the mean energy of the middle 80% of its filled states, over all its element's atoms, and its marks are the means around their 10% and 90% points. Its count includes its share of the bonds, so a formally empty shell has one too.", "What a shell has below the lowest energy that is counted, as in the 2s bands of N, O and F, is left out, so its count can be short.", "Energies are from the valence-band top, and states are counted down to −12 eV, or −17 for K 3p. A shell may have gaps between its marks, so its centre is a mean and needn't be a level. Weight in a distant band can pull a mark far out, and the centre too.", "The shares of the highest filled and the lowest empty state are means over any states that are degenerate with them. Those within 0.3 eV can differ, since a flatter band nearby can outweigh that state.", "The rest of the states lies in shells that aren't named, such as most elements' outer s, or in no orbital, as between the atoms. Most metals' empty p shells aren't projected on, so their neighbours' counts and shares take in part of that weight.", "The d shell of Eu is wide enough to take in part of the neighbours' states, so its weight in the filled states can be too high.", "These states are calculated without spin–orbit coupling, which would split Eu 4f.", "The remaining notes are on the crystal's structure and ground state.", "r²SCAN puts Eu's filled 4f levels too high, which narrows the gap of a compound of divalent Eu or closes it, and its volume can be 5% too small. It also binds trivalent Eu too weakly, by about 0.6 eV for each Eu atom beyond its usual error, in our test against measurement.", "Beside the open 4f shell of trivalent Ce, Eu or Yb, the gap in r²SCAN usually opens at the 4f levels, and was 4 to 8 times too narrow in our tests on five oxides.", "r²SCAN can choose the wrong magnetic order, or give one to a crystal that really has none."], "caution": "The crystal's structure or ground state is in some doubt; see the notes after the results.", "structure": {"cell": {"a": 6.902, "b": 11.407, "c": 11.489, "alpha": 87.64, "beta": 89.81, "gamma": 80.11}, "sites": [["K", "1a", 0, 0, 0], ["K", "2i", 0.2285, 0.3855, 0.9817], ["K", "2i", 0.3265, 0.1939, 0.2217], ["K", "2i", 0.3314, 0.1515, 0.7864], ["K", "2i", 0.485, 0.6702, 0.4883], ["Eu", "1f", 0.5, 0, 0.5], ["Eu", "2i", 0.0144, 0.5138, 0.6648], ["Si", "2i", 0.0507, 0.2316, 0.5113], ["Si", "2i", 0.1559, 0.9112, 0.3026], ["Si", "2i", 0.1644, 0.8623, 0.6907], ["Si", "2i", 0.1905, 0.6962, 0.1608], ["Si", "2i", 0.2197, 0.6653, 0.8832], ["Si", "2i", 0.4825, 0.4852, 0.2589], ["O", "2i", 0.0007, 0.6502, 0.2104], ["O", "2i", 0.011, 0.7912, 0.6255], ["O", "2i", 0.0255, 0.3742, 0.5174], ["O", "2i", 0.0455, 0.9933, 0.7254], ["O", "2i", 0.0459, 0.6014, 0.8434], ["O", "2i", 0.1172, 0.8173, 0.4069], ["O", "2i", 0.1895, 0.8375, 0.1822], ["O", "2i", 0.2144, 0.6848, 0.0214], ["O", "2i", 0.2189, 0.7958, 0.8186], ["O", "2i", 0.266, 0.1624, 0.5429], ["O", "2i", 0.311, 0.422, 0.3124], ["O", "2i", 0.3413, 0.5144, 0.6512], ["O", "2i", 0.3414, 0.9705, 0.3286], ["O", "2i", 0.3579, 0.8712, 0.6195], ["O", "2i", 0.3987, 0.6259, 0.2182], ["O", "2i", 0.437, 0.5827, 0.8618], ["F", "2i", 0.2448, 0.1586, 0.0044]], "relaxed_in": "r²SCAN", "starting_structure": "a measured one from the Crystallography Open Database"}, "values": {"filled_shells": {"K 3p": {"electrons_per_atom": 6.0, "centre_eV": -11.91, "lower_mark_eV": -12.2, "upper_mark_eV": -11.7}, "Eu 5d": {"electrons_per_atom": 1.2, "centre_eV": -2.99, "lower_mark_eV": -5.0, "upper_mark_eV": -1.4}, "Eu 4f": {"electrons_per_atom": 6.2, "centre_eV": -0.69, "lower_mark_eV": -1.7, "upper_mark_eV": 0.0}, "Si 3p": {"electrons_per_atom": 0.9, "centre_eV": -5.02, "lower_mark_eV": -7.8, "upper_mark_eV": -2.3}, "O 2p": {"electrons_per_atom": 5.1, "centre_eV": -3.07, "lower_mark_eV": -6.7, "upper_mark_eV": -1.1}, "F 2p": {"electrons_per_atom": 5.8, "centre_eV": -1.48, "lower_mark_eV": -1.7, "upper_mark_eV": -1.3}}, "shares_within_0.3_eV_of_the_valence_band_top_percent": {"Eu 4f": 81, "O 2p": 16, "the rest": 2}, "shares_within_0.3_eV_of_the_conduction_band_bottom_percent": {"Eu 4f": 88, "O 2p": 10, "the rest": 2}, "shares_of_the_highest_filled_state_percent": {"Eu 4f": 78, "O 2p": 20, "the rest": 2}, "shares_of_the_lowest_empty_state_percent": {"Eu 4f": 89, "O 2p": 9, "the rest": 2}, "other_spins_edge_below_the_valence_band_top_eV": 0.01, "other_spins_edge_above_the_conduction_band_bottom_eV": 0.0, "top_and_bottom_have_opposite_spins": false}, "ground_state": {"method": "r²SCAN", "program": "our DFT code", "energy_above_hull_meV_per_atom": 0, "magnetic_order": "ferrimagnetic", "kind_of_order_is_decided_in_this_method": false}, "notes_on_the_results": {"notes": ["The highest energy at which K 3p holds most of the states is −11.61 eV, and the next band begins 1.85 eV above that.", "The remaining notes are on the crystal's structure and ground state.", "Its Eu has a moment of about 6 μB, which marks it as trivalent, or nearly so. The real trivalent ion has no moment in its ground state, since its orbital moment, which is left out here, cancels its spin. r²SCAN also puts its one empty majority-spin 4f level at or just above the Fermi level, which closes any real gap or makes it far too narrow.", "The magnetic order is undecided, since the lowest states are too close to rank with confidence."]}, "run_times": {"this_property": ["Our DFT code, r²SCAN single point with density of states (58 atoms, 45 k-points, 200-point k-mesh for the density of states, spin-polarised): 34 min on 16 vCPUs (AMD EPYC)."]}}